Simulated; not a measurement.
{"formula": "Ca2NiAu3Ga4", "space_group": "P-4m2", "property": "Mössbauer parameters", "of": {"nucleus": "197Au"}, "method": {"name": "r²SCAN", "program": "dft", "known_error": "Those of linear gold(I) were 11 to 38% too small, and those of square-planar gold(III) up to 1.9 mm/s off, most of all where the measured one is near zero."}, "notes": ["Spin–orbit coupling is left out, which can move the gradients at and beside Au. In our tests it moved some heavy elements' by next to nothing, and Bi's in Bi₂Se₃ by over half.", "The line was fitted to shifts from −1.47 to +2.45 mm/s, so one outside that range may be further off."], "caution": "Some of these results are doubtful; see the notes after them.", "values": {"sites": {"Au1": {"isomer_shift_mm_per_s": null, "quadrupole_splitting_mm_per_s": 1.0, "Vzz_1e21_V_per_m2": 9.43, "asymmetry": 0, "Vzz_axis": "along c"}, "Au2": {"isomer_shift_mm_per_s": null, "quadrupole_splitting_mm_per_s": -0.76, "Vzz_1e21_V_per_m2": -7.14, "asymmetry": 0.02, "Vzz_axis": "along c (towards a neighbouring Ga)"}}}, "structure": {"cell": {"a": 4.207, "c": 10.883}, "sites": [["Ca", "2g", 0, 0.5, 0.2434], ["Ni", "1a", 0, 0, 0], ["Au", "1b", 0.5, 0.5, 0], ["Au", "2g", 0, 0.5, 0.644], ["Ga", "1c", 0.5, 0.5, 0.5], ["Ga", "1d", 0, 0, 0.5], ["Ga", "2g", 0, 0.5, 0.877]], "relaxed_in": "r²SCAN", "starting_structure": "a calculated one from the Alexandria database"}, "ground_state": {"method": "r²SCAN", "program": "dft", "energy_above_hull_meV_per_atom": 69, "magnetic_order": "none"}, "notes_on_the_results": {"notes": ["The parameters are for atoms at rest. Velocities are for the γ ray of 77.3 keV. The splitting has the sign of eQVzz, for the ground level's tabulated quadrupole moment Q of +547 mb (Stone, IAEA, INDC(NDS)-0833, 2021). A site's number counts its element's sites in the structure's order.", "At Au1 the isomer shift comes out as +4.06 mm/s.", "At Au1, a coarser mesh of k-points changes the quadrupole splitting by 0.07 mm/s.", "At Au2 the isomer shift comes out as +4.89 mm/s.", "By Löwdin's projections in the DFT code, Au1's d orbitals hold 9.56 electrons, and dxy + dx²−y² − (dxz + dyz)/2 − dz² is −0.01, with z along the axis of Vzz; Au2's d orbitals hold 9.57 electrons, and dxy + dx²−y² − (dxz + dyz)/2 − dz² is +0.01, with z along the axis of Vzz. These counts move charge from anions to cations, so they compare only between sites with like neighbours, and to about 0.03 electron. A positive imbalance makes Vzz more positive, but uneven p orbitals, which aren't counted, often outweigh it.", "The isomer shift is against a source in Pt, from the density at the nucleus by a straight line that is fitted to the measured shifts of 12 sites. It misses those by nearly a fifth of their range, so the shift isn't given as a value."]}, "run_times": {"this_property": ["r²SCAN single point with electric field gradients (10 atoms, 1,960 k-points): 2.4 min on 4 vCPUs (Intel Xeon).", "r²SCAN single point with electric field gradients on a coarser k-mesh as a check (10 atoms, 968 k-points): 68 s on 4 vCPUs (Intel Xeon).", "r²SCAN single point (10 atoms, 432 k-points): 44 s on 4 vCPUs (AMD EPYC).", "Together these used 17 vCPU-minutes."]}}